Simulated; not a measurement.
{"formula": "RbPbF3", "space_group": "Pm-3m", "property": "lattice thermal conductivity", "of": {"temperature_K": 300}, "method": {"name": "harmonic phonons by finite displacements in r²SCAN", "program": "Our DFT code for the forces and phonopy 4.13 for the interpolation, with our own scripts for the force constants and sums", "known_error": "In our tests of r²SCAN, 11 of 136 crystals with a measured structure had an imaginary mode, and in 7 crystals whose lowest mode was at 20i to 73i cm⁻¹, VASP's lay within 9 cm⁻¹ of it."}, "notes": ["The vibrations are calculated without spin–orbit coupling, which can shift them with such heavy atoms.", "The remaining notes are on the crystal's structure and ground state.", "A real form can lie above another if it is made at high pressure or temperature. DFT can also misrank two forms, as r²SCAN puts rutile above anatase, and hcp Co above bcc.", "Without spin–orbit coupling, the gap in r²SCAN of a halide of Tl or Pb is typically about 10% too narrow.", "With spin–orbit coupling a gap in r²SCAN is usually too narrow, so it needn't be nearer the real one than the gap without."], "caution": "Some of these results are doubtful; see the notes after them.", "values": {"conductivity_W_per_m_K": null}, "structure": {"cell": {"a": 4.797}, "sites": [["Rb", "1a", 0, 0, 0], ["Pb", "1b", 0.5, 0.5, 0.5], ["F", "3c", 0, 0.5, 0.5]], "relaxed_in": "r²SCAN", "starting_structure": "a calculated one from the Materials Project"}, "ground_state": {"method": "r²SCAN", "program": "our DFT code", "energy_above_hull_meV_per_atom": 68, "magnetic_order": "none"}, "notes_on_the_results": {"notes": ["No conductivity was calculated, since the Boltzmann equation needs every phonon to be real.", "There are imaginary modes at 14 of the 14 wavevectors that were calculated. The lowest calculated mode is 95i cm⁻¹ at R. It has 100% of its kinetic energy on F. F moves furthest. So the crystal would distort at 0 K, unless zero-point motion prevents it. Heat can make such a structure stable, which harmonic phonons can't show.", "The remaining notes are on the crystal's structure and ground state.", "The crystal lies 68 meV per atom above another structure of this formula, one built by analogy with a form of CsSnF₃, in space group Pnma."]}, "run_times": {"this_property": ["Our DFT code, r²SCAN single point, 25 runs: from 6 s (5 atoms, 128 k-points) to 30 s (20 atoms, 32 k-points) on 4 vCPUs (AMD EPYC), summing to 9.4 min.", "Our DFT code, r²SCAN single point, 14 runs (40 atoms, 16 k-points): 16 to 28 s each on 16 vCPUs, summing to 4.6 min.", "Our DFT code, r²SCAN DFPT permittivity and Born charges with their ground state (5 atoms, 5×5×5 k-mesh, further k-points of its own for the field's response): 15 s on 4 vCPUs (AMD EPYC).", "phonopy, phonon spectrum and thermal properties from given force constants (5 atoms): 2 s on 4 vCPUs (AMD EPYC).", "phonopy, phonon density of states from given force constants (5 atoms): 6 s on 4 vCPUs (AMD EPYC).", "Together these used 1.9 vCPU-hours."]}}